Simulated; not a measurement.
{"formula": "Zn2GaF8", "space_group": "P-1", "property": "plasma frequency and Fermi velocity", "method": {"name": "r²SCAN+rVV10", "program": "The DFT code and BoltzTraP2 26.3.1", "known_error": "In our tests on 28 metals, its plasma frequencies missed the measured ones by 13% in the median and were mostly too high, most of all in the magnets Fe and FeSn, at 1.7 and 2.6 times the measured."}, "notes": ["BoltzTraP2 interpolated the bands from 2482 irreducible k-points. The sums over the Fermi surface are at 300 K, without spin–orbit coupling. The plasma frequency is Drude's, unscreened. All electrons are taken to have one mean free path λ, which isn't calculated. Correlations that make electrons heavier are left out.", "These are the figures of the magnetic order that is given, and can change much with that order.", "The remaining notes are on the crystal's structure and ground state.", "Without a U, r²SCAN+rVV10 can turn an insulating oxide or halide with moments into a metal.", "r²SCAN+rVV10 can give a metal moments that are too large, or that the real one lacks, and can choose the wrong order."], "caution": "The crystal's structure or ground state is in some doubt; see the notes after the results.", "structure": {"cell": {"a": 2.99, "b": 4.735, "c": 9.574, "alpha": 99.72, "beta": 90.89, "gamma": 106.35}, "sites": [["Zn", "2i", 0.2761, 0.5217, 0.3532], ["Ga", "1a", 0, 0, 0], ["F", "2i", 0.1162, 0.2489, 0.1769], ["F", "2i", 0.101, 0.2395, 0.6825], ["F", "2i", 0.3578, 0.7062, 0.5679], ["F", "2i", 0.405, 0.7826, 0.0579]], "relaxed_in": "r²SCAN+rVV10", "starting_structure": "a calculated one from the Alexandria database"}, "values": {"plasma_frequency_eV": 0.78, "rms_fermi_velocity_1e5_m_per_s": 0.74, "resistivity_times_mean_free_path_1e-16_ohm_m2": 70.5, "lowest_plasma_frequency_eV": 0.29, "highest_plasma_frequency_eV": 1.12, "resistivity_times_mean_free_path_along_best_axis_1e-16_ohm_m2": 43.1, "resistivity_times_mean_free_path_along_worst_axis_1e-16_ohm_m2": 301, "spin_polarisation_of_current_percent": -100}, "ground_state": {"method": "r²SCAN+rVV10", "program": "dft", "energy_above_hull_meV_per_atom": 113, "magnetic_order": "ferromagnetic", "kind_of_order_is_decided_in_this_method": false}, "notes_on_the_results": {"notes": ["The plasma frequency is 1.12 eV at 8° from a, 0.69 at 17° from the normal to the ab plane and 0.29 at 21° from [110], with a root mean square of 0.78.", "The resistivity times λ is 43.1 × 10⁻¹⁶ Ω m² at 24° from a, 62.4 at 2° from [1−1−1] and 301 at 22° from [110], with a harmonic mean of 70.5.", "The mean plasma frequency is 0.00 eV for the majority spin and 0.78 eV for the minority spin, which add in squares. In these sums the two spins have 0.00 and 0.50 states per eV and atom. With one relaxation time, the current's spin polarisation is 100%, in favour of the minority spin.", "The remaining notes are on the crystal's structure and ground state.", "The crystal's relaxation moved far from the starting structure.", "The magnetic order is undecided, since the lowest states are too close to rank with confidence.", "The ground state's Fermi level lies about 0.3 eV below a gap of about 5.5 eV, with 1 hole between them for every 11 atoms."]}, "run_times": {"this_property": ["r²SCAN+rVV10 single point with band energies, 9 runs (11 atoms, 800 k-points, spin-polarised): from 34 s (bands at 322 k-points) to 45 s (bands at 620 k-points) on 16 vCPUs (AMD EPYC), summing to 6.0 min.", "BoltzTraP2, band interpolation and Boltzmann transport, 3 runs (11 atoms, 8 bands): from 4 s (322 irreducible k-points) to 28 s (2,482 irreducible k-points) on 4 vCPUs (Intel Xeon), summing to 37 s.", "Together these used 98 vCPU-minutes."]}}